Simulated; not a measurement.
{"property": "XPS core-level shifts at a defect", "host": "4H-SiC", "formula": "SiC", "space_group": "P6_3mc", "defect": "O on a site of C next to an interstitial H", "symbol": "O_C–H_i(+1)", "charge": 1, "series": ["Core-level shifts of O in 4H-SiC", "Core-level shifts of the host's atoms around a guest on a site of C next to an interstitial H in 4H-SiC"], "method": "Every value is calculated by DFT, and not measured, in the plane-wave PAW program VASP 6.6.1. The cell has 160 sites, on a lattice from r²SCAN in our DFT code, with one mean-value k-point, a cutoff of 410 eV and the PAW files C, H, O and Si_GW. The start is the lowest state of this charge in an earlier search of many sites, shapes and spins, in r²SCAN and HSE06. Its relaxation is in the meta-GGA r²SCAN, as a closed shell. That state's bonds, charges and core levels are used to choose at most three atoms, within 5.5 Å of the defect. On that structure, r²SCAN, the screened hybrid HSE06 and the GGA PBEsol give each one's binding energy as the difference of two total energies (ΔSCF), without and with a whole core hole. Its electron leaves the cell, the valence electrons relax, and the atoms and the other core electrons are held. The hole has no spin, and there is no spin–orbit coupling. Such an energy holds a constant of the PAW file, so only its shift is given, from a reference in the same supercell. Our own code aligns each cell with the perfect one by its far atoms' core levels, and takes out the potential of a charged defect's images, as Kumagai and Oba's point charges (Phys. Rev. B 89, 195205) in the crystal's calculated static permittivity. Bader charges are from critic2, with the smooth valence density summed in the whole density's basins, so they can differ from all-electron ones. The warm-ups start from neutral atoms' density, which in a charged cell draws a harmless warning from VASP's mixer (BRMIX).", "definitions": "A positive shift is to a higher binding energy. It's that between two peaks of one sample, with one Fermi level, in the limit of few defects. A defect that moves the Fermi level also moves all the peaks together, which isn't counted. A charged defect's own potential is counted, with no screening by free carriers or by a nearby defect of the other sign. The initial-state part is from the Kohn–Sham core level in the ground state, and the screening part is the rest, which is negative where the electrons screen the hole better than at the reference. The final state is the one that an SCF with a closed shell reached, and there are no satellites, widths or intensities. Few atoms lie beside a dilute defect, so a shift doesn't show that its peak could be seen. A small v is a vacancy.", "lab_check": "This method missed its lab check, whose mark was a mean miss of 25%. On 36 shifts of a host's atom with one or two known bonds changed, r²SCAN's mean miss was 0.63 eV, or 56% of the measured shifts' mean size (59% in HSE06 and 52% in PBEsol). Of the 34 that were measured at 0.3 eV or more, it gave 33 the right sign and 1 almost no shift, but it gave the smaller shift of Si–H in silicon the wrong sign. All are lines of O, C, Si, Ge or As, so no metal's line was checked, and none was measured at a lone defect in a bulk crystal. They are of the same bond at a surface, at an interface or in a film, where its strain, screening and charge differ. Our shift was too large in 13 of the 14 where our defect was charged (mostly O–H), and too small in 15 of the 22 where it was neutral. On 6 shifts between two forms of a guest, mostly in heavily doped or implanted samples, r²SCAN's mean miss was 2.55 eV (89%), with every sign right. Most of that miss is from two shifts in SiO₂ between forms of opposite charge, which it made about 2.5 times too large.", "known_error": "In our tests in r²SCAN, a cell about twice as large moved 35 shifts at 16 charged defects by a mean 0.02 eV (1.5% of their mean size) and at most 0.08, and 12 shifts at 6 neutral ones by a mean 0.04 eV (6%) and at most 0.15, at a deep defect in silicon. A cutoff of 600 eV with harder PAW files for the light elements moved 20 shifts by a mean 0.01 eV (0.7%). Like atoms' core levels in the perfect cells differ by up to 0.04 eV, and mostly by under 0.01, so a shift of under 0.1 eV means little. Searching 61 defects again, with three times the random moves, found a lower state at 7 of their 183 stable charges (4%).", "notes": ["H has no core level.", "In our tests on a few gas molecules, the frozen core of this PAW file for Si made Si 2p shifts about 10% larger than all-electron ΔSCF's in PySCF with bonds to F or Cl, and about 20% with bonds to O."], "lines": [{"line": "O 1s", "atom": "O1", "which": "the defect's own O", "neighbours_in_r²SCAN": "3 Si at 1.76 to 1.97 Å", "Bader_charge_in_r²SCAN_e": -1.67, "against": "the line of O_C(+2) in the same crystal", "shift_eV": {"r²SCAN": -1.32, "HSE06": -1.31, "PBEsol": -1.23}, "agreement_between_methods": "The three methods agree on the sign. They span 0.09 eV, or 7% of their mean size.", "parts_in_r²SCAN_eV": {"initial_state": -1.86, "screening": 0.54}, "alignment_and_images_included_in_r²SCAN_eV": -0.32, "reference_sites_in_r²SCAN": [{"neighbours": "4 Si at 2.00 to 2.02 Å", "Bader_charge_e": -1.66}]}, {"line": "Si 2p", "atom": "Si5", "which": "the Si whose bonds the defect changes most, or one of several such, which is on or near a site of its own, 1.8 Å from the nearest part of the defect", "neighbours_in_r²SCAN": "1 H at 1.77 Å, 3 C at 1.87 to 1.88 Å and 1 O at 1.97 Å", "Bader_charge_in_r²SCAN_e": 2.75, "against": "the line of Si on the same kind of site in the perfect crystal", "shift_eV": {"r²SCAN": 1.36, "HSE06": 1.44, "PBEsol": 1.27}, "shift_from_the_mean_line_of_all_its_sites_eV": {"r²SCAN": 1.34, "HSE06": 1.42, "PBEsol": 1.25}, "agreement_between_methods": "The three methods agree on the sign. They span 0.17 eV, or 13% of their mean size.", "parts_in_r²SCAN_eV": {"initial_state": 1.39, "screening": -0.03}, "alignment_and_images_included_in_r²SCAN_eV": 0.34, "reference_sites_in_r²SCAN": [{"is_this_atom's": true, "share": 0.5, "neighbours": "4 C at 1.88 to 1.89 Å", "Bader_charge_e": 2.74, "shift_from_the_mean_eV": -0.02}, {"share": 0.5, "neighbours": "4 C at 1.89 to 1.90 Å", "Bader_charge_e": 2.73, "shift_from_the_mean_eV": 0.02}]}, {"line": "C 1s", "atom": "C18", "which": "of the C at and around the defect, the one with the largest initial-state shift, which is on or near a site of its own, 3.1 Å from the nearest part of the defect", "neighbours_in_r²SCAN": "4 Si at 1.88 to 1.93 Å", "Bader_charge_in_r²SCAN_e": -2.7, "against": "the line of C on the same kind of site in the perfect crystal", "shift_eV": {"r²SCAN": 0.69, "HSE06": 0.69, "PBEsol": 0.65}, "shift_from_the_mean_line_of_all_its_sites_eV": {"r²SCAN": 0.66, "HSE06": 0.67, "PBEsol": 0.63}, "agreement_between_methods": "The three methods agree on the sign. They span 0.04 eV, or 6% of their mean size.", "parts_in_r²SCAN_eV": {"initial_state": 0.76, "screening": -0.07}, "alignment_and_images_included_in_r²SCAN_eV": 0.33, "reference_sites_in_r²SCAN": [{"is_this_atom's": true, "share": 0.5, "neighbours": "4 Si at 1.88 to 1.90 Å", "Bader_charge_e": -2.73, "shift_from_the_mean_eV": -0.03}, {"share": 0.5, "neighbours": "4 Si at 1.89 Å", "Bader_charge_e": -2.73, "shift_from_the_mean_eV": 0.03}]}], "structure_in_r²SCAN": {"shape": "One O lies 0.64 Å from a 4-fold site of C, with 3 Si at 1.76 to 1.97 Å and 1 H at 1.92 Å. One H lies between the sites, with 2 Si at 1.49 to 1.77 Å. Those two atoms are 1.92 Å apart. The site of C that holds O is of kind 1 of 2, which has 4 Si at 1.88 to 1.90 Å in the perfect crystal.", "largest_force_eV_per_Å": 0.02, "triplet_above_the_closed_shell_at_this_structure_and_k_point_eV": 2.99, "nearest_and_most_shifted_atoms": {"columns": "atom, x, y and z (Å from the defect's middle), Bader charge (e), and initial-state shift (eV; C 1s, O 1s and Si 2p) from its own site in the perfect crystal, or for one of the defect's own atoms from its reference", "rows": ["O1 -0.297 -0.731 -0.544 -1.67 -1.86", "H2 0.297 0.732 0.545 -0.70 –", "Si3 1.788 0.781 0.549 +2.67 +0.49", "Si4 0.033 -0.413 -2.239 +2.82 +1.10", "Si5 -1.459 0.557 0.387 +2.75 +1.39", "Si6 0.033 -2.236 0.339 +2.81 +1.17", "C7 1.711 0.591 2.381 -2.74 +0.24", "C8 1.700 2.444 -0.240 -2.74 +0.26", "C9 -1.418 0.535 2.262 -2.70 +0.58", "C10 -1.412 2.310 -0.259 -2.69 +0.62", "Si11 0.117 1.447 2.927 +2.73 +0.38", "Si12 0.113 3.243 0.386 +2.74 +0.37", "C13 -1.488 -3.073 -0.245 -2.74 +0.27", "C14 0.087 -2.162 -2.802 -2.74 +0.33", "C15 -2.980 -0.344 -0.235 -2.71 +0.40", "C16 -1.456 0.541 -2.772 -2.74 +0.43", "C17 0.100 -2.075 2.212 -2.71 +0.71", "C18 3.113 -0.310 -0.214 -2.70 +0.76", "C19 1.588 0.534 -2.709 -2.71 +0.66"]}, "references": {"O_C(+2)": "One O lies on a 4-fold site of C, with 4 Si at 2.00 to 2.02 Å. The site of C that holds O is of kind 1 of 2, which has 4 Si at 1.88 to 1.90 Å in the perfect crystal."}, "primitive_cell_Å": ["3.0779 0.0000 0.0000", "-1.5390 2.6655 0.0000", "0.0000 0.0000 10.0772"], "supercell_matrix": [[0, 4, 0], [2, -1, -1], [-5, -2, 0]], "nearest_image_Å": 12.3}, "run_times": ["r²SCAN relaxation in VASP, with core levels and a triplet's single point, 2 runs (160 to 161 atoms): 726 to 1,214 s each on 16 vCPUs (AMD EPYC, Intel Xeon).", "r²SCAN relaxation of the perfect cell in VASP, with core levels and Bader charges (160 atoms): 369 s on 16 vCPUs (AMD EPYC).", "r²SCAN single point in VASP, and its Bader charges in critic2, 3 runs (160 to 161 atoms): 158 to 310 s each on 16 vCPUs (AMD EPYC).", "r²SCAN single points without a core hole and with each, in VASP, from a semilocal warm-up, 4 runs (160 to 161 atoms): 379 to 752 s each on 16 vCPUs (AMD EPYC).", "HSE06 single point without a core hole, in VASP, from a semilocal warm-up, 3 runs (160 to 161 atoms): 651 to 713 s each on 16 vCPUs (AMD EPYC).", "HSE06 single point with a core hole, in VASP, from a semilocal warm-up, 8 runs (160 to 161 atoms): 397 to 757 s each on 16 vCPUs (AMD EPYC, Intel Xeon).", "PBEsol single points without a core hole and with each, in VASP, from a semilocal warm-up, 4 runs (160 to 161 atoms): 113 to 433 s each on 16 vCPUs (AMD EPYC).", "PBEsol single point without a core hole, in VASP, from a semilocal warm-up (160 atoms): 72 s on 16 vCPUs (AMD EPYC)."]}